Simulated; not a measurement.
{"formula": "Rb4Pu3SbTe8", "space_group": "R-3m", "property": "Mössbauer parameters", "of": {"nucleus": "121Sb"}, "method": {"name": "r²SCAN+rVV10", "program": "dft", "known_error": "In our tests its isomer shifts missed 16 measured ones by 0.5 mm/s on average, and its quadrupole couplings missed 83 measured ones of various elements, three of them Sb's, by 10% in the median."}, "notes": ["The parameters are for atoms at rest. Velocities are for the γ ray of 37.13 keV. The coupling is eQVzz, for the ground level's tabulated quadrupole moment Q of −543 mb (Stone, IAEA, INDC(NDS)-0833, 2021).", "The hyperfine field rests on the calculated magnetic order, leaves out its orbital and dipolar parts, and isn't given as a value. At Sb in Pd₂MnSb it was 15% too large (Phys. Rev. C 13, OSTI 7362589).", "The isomer shift is against InSb, from the density at the nucleus by a straight line that is fitted to the measured shifts of 16 sites. In our tests that line put InSb itself at +0.47 mm/s, and not at zero. How well it ranks similar crystals hasn't been tested.", "Spin–orbit coupling is left out, which can move the gradients at and beside Pu, Sb and Te. In our tests it moved some heavy elements' by next to nothing, and Bi's in Bi₂Se₃ by over half.", "The gradients are those of the magnetic state, whose order, uneven filling of the orbitals or slight distortion can give a site a gradient or an asymmetry that the structure's symmetry forbids.", "The remaining notes are on the crystal's structure and ground state.", "A partly filled 5f shell has several states in r²SCAN, and a calculation can end in one that is up to 0.1 eV per atom above the lowest, with another gap and another ranking of the magnetic orders.", "With moments on an open 5f shell, the gap in r²SCAN+rVV10 was typically one to two thirds of HSE06's in our tests, both without spin–orbit coupling, which may narrow them.", "With spin–orbit coupling a gap in r²SCAN+rVV10 is usually too narrow, so it needn't be nearer the real one than the gap without.", "r²SCAN+rVV10 can choose the wrong magnetic order, or give one to a crystal that really has none."], "caution": "The crystal's structure or ground state is in some doubt; see the notes after the results.", "values": {"sites": {"Sb": {"isomer_shift_mm_per_s": -7.1, "quadrupole_coupling_mm_per_s": 1.81, "Vzz_1e21_V_per_m2": -4.14, "asymmetry": 0, "Vzz_axis": "along c", "contact_hyperfine_field_T": null}}}, "structure": {"cell": {"a": 9.18, "c": 25.116}, "sites": [["Rb", "3a", 0, 0, 0], ["Rb", "9e", 0.5, 0, 0], ["Pu", "9d", 0.5, 0, 0.5], ["Sb", "3b", 0, 0, 0.5], ["Te", "6c", 0, 0, 0.2351], ["Te", "18h", 0.1643, 0.8357, 0.5671]], "relaxed_in": "r²SCAN+rVV10", "starting_structure": "a calculated one from the Alexandria database"}, "ground_state": {"method": "r²SCAN+rVV10", "program": "dft", "energy_above_hull_meV_per_atom": 0, "magnetic_order": "ferromagnetic", "kind_of_order_is_decided_in_this_method": false}, "notes_on_the_results": {"notes": ["At Sb the calculation gives a contact hyperfine field of −18.0 T, counted as positive along the crystal's net spin moment.", "By Löwdin's projections, Sb's valence shell holds 1.96 s and 2.53 p electrons, of which the p orbital along the axis of Vzz holds 0.89 electrons, and the two across it 0.82 each on average. These counts move charge from anions to cations, so they compare only between sites with like neighbours, and to about 0.03 electron. In our tests an imbalance of under 0.2 electron followed the gradient poorly. In a few test crystals an s electron was worth about −19 mm/s of shift, and a p electron +1.", "The remaining notes are on the crystal's structure and ground state.", "The ground state's moments on plutonium are the spins alone, without the orbital moments that spin–orbit coupling brings. The real moments on plutonium, and their order, may be quite different, or they may vanish.", "The magnetic order is undecided, since the lowest states are too close to rank with confidence."]}, "run_times": {"this_property": ["r²SCAN+rVV10 single point with electric field gradients (16 atoms, 4×4×4 k-mesh, spin-polarised): 65 s on 16 vCPUs (Intel Xeon).", "r²SCAN+rVV10 single point (16 atoms, 4×4×4 k-mesh, spin-polarised): 97 s on 16 vCPUs (Intel Xeon).", "Together these used 43 vCPU-minutes."]}}